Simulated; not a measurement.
{"formula": "NiGaAm3S7", "space_group": "P6_3", "property": "magnetic ground state among collinear orders", "method": {"name": "r²SCAN", "program": "dft", "known_error": "On compounds of Ce, Yb and the actinides in our tests, it told rightly whether a magnet has a net moment or is an antiferromagnet in 29 of 41, and gave moments to 30 of 43 that have no magnetic order."}, "notes": ["The moments are spins alone, and a site's is that within a sphere whose radius is about 0.4 of its atom's shortest bond.", "A label such as S1 counts that element's sites, in the structure's order.", "The values with spin–orbit coupling rest on a further run, with no atom moved and the spins started along c. All the others leave it out.", "Nearly all the compounds of Am from which the hull is built are copies of like elements' compounds, so a missing competing phase is likelier than usual.", "A partly filled 5f shell has several states in r²SCAN, and a calculation can end in one that is up to 0.1 eV per atom above the lowest, with another gap and another ranking of the magnetic orders. In our tests against measurement, r²SCAN bound trivalent americium too weakly, by about 0.8 eV for each Am atom, and tetravalent by 0.4. So it can make americium divalent where it really isn't.", "The moments on americium are the spins alone, without the orbital moment. In trivalent americium, the usual kind, the orbital moment cancels the spin, so americium may really have no moment.", "r²SCAN puts the filled 5f levels of americium too high and the empty ones too low, so the real gap may be much wider than r²SCAN's.", "With spin–orbit coupling a gap in r²SCAN is usually too narrow, so it needn't be nearer the real one than the gap without."], "caution": "Some of these results are doubtful; see the notes after them.", "structure": {"cell": {"a": 9.768, "c": 6.229}, "sites": [["Ni", "2a", 0, 0, 0], ["Ga", "2b", "1/3", "2/3", 0.0913], ["Am", "6c", 0.1464, 0.7705, 0.6617], ["S", "2b", "1/3", "2/3", 0.454], ["S", "6c", 0.0911, 0.5194, 0.9415], ["S", "6c", 0.0942, 0.871, 0.26]], "relaxed_in": "r²SCAN", "starting_structure": "a guess, made by putting other elements into another crystal's structure, with its cell estimated from like compounds, by learned potentials and a fit to DFT's volumes"}, "values": {"magnetic_order": "ferrimagnetic", "kind_of_order_is_decided_in_this_method": true, "net_moment_μB_per_formula_unit": 18.0, "magnetisation_T": 0.82, "site_moments_μB": {"Ni": [1.23, -1.34], "Am": 5.9, "S1": -0.09, "S2": -0.07, "S3": -0.11}, "with_spin_orbit": {"sizes_of_spin_moments_μB": {"Ni": 1.29, "Am": 5.69}, "net_spin_moment_μB_per_formula_unit": 17.53}, "without_it_on_the_same_k_points": {"sizes_of_spin_moments_μB": {"Ni": {"from": 1.23, "to": 1.34}, "Am": 5.9}, "net_spin_moment_μB_per_formula_unit": 18.0}, "list_of_orders": [{"order": "the ground state's order (spins opposed in all of the Ni–Ni pairs at 3.13 Å, half of the Am–Ni pairs at 3.36 Å, half at 5.24 Å and none of the Am–Am pairs at 5.55 Å)", "energy_meV_per_magnetic_atom": -8.3}, {"order": "parallel spins", "energy_meV_per_magnetic_atom": 0}, {"order": "Am opposed to Ni (spins opposed in none of the Ni–Ni pairs at 3.13 Å, all of the Am–Ni pairs at 3.36 Å, all at 5.24 Å and none of the Am–Am pairs at 5.55 Å)", "energy_meV_per_magnetic_atom": 5.9}]}, "ground_state": {"method": "r²SCAN", "program": "dft", "energy_above_hull_meV_per_atom": 27}, "notes_on_the_results": {"notes": ["By their coarse meshes of k-points, the list's energies can be several meV off.", "Spins are opposed in all of the Ni–Ni pairs at 3.11 Å and in half of the Am–Ni pairs at 3.36 Å. The pairs that S bridges at over 140° are Am–S–Ni at 5.22 Å (158°), half opposed; and Am–S–Am at 5.55 Å (147 to 153°), all parallel.", "This is the lowest state found from 12 collinear starts. The list's distances and energies, per Ni or Am atom, are from rougher runs with fewer k-points, on the structure relaxed from parallel spins. With the two compared states relaxed and with the full k-points, this state lies 11.4 meV per Ni or Am atom below parallel spins. The list leaves out further states, from +10.7 up.", "In its magnetic order, a distortion shifts atoms by up to 0.02 Å, which is averaged out in the structure that is given. Before that averaging, half of Am has 7 S at 2.77 to 2.96 Å and half has 7 S at 2.81 to 2.96 Å."]}}